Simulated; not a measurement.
{"material": "amorphous SiO₂/largely crystalline HfO₂ with an oxide layer of 75% Gd and 25% V", "family": "dipole layers between amorphous silica and largely crystalline hafnia", "design": {"dopant": "V", "codopant": "Gd", "share": 75}, "added_cations_1e14_per_cm2": {"Gd": 5.44, "V": 1.81}, "method": "Learned potentials made this structure. NEP89 quenched the two films, and PET-MAD relaxed them, and then, with every mass set to 25 u, melted the middle of the stack at 5000 K, held it at 3200 K for 4.5 ps, cooled it to 1400 K in 9 ps and then to 100 K, and relaxed it. r²SCAN in VASP at 420 eV (PAW, Γ point, dipole correction) then relaxed it for up to 12 steps, towards 0.12 eV/Å. Atoms tagged 0 stayed where the potentials put them, and those tagged 2 moved as one body. A threshold shift is the vacuum step of a blank, which is the same stack with a layer of HfO₂, less this stack's. The learned potential is poor for open 4f shells, so it melted Y in place of Gd, and only the DFT relaxation tells the two apart. There Gd is trivalent, with its 4f electrons held in the core, so their levels are left out of the gap. Our DFT code has no PAW file of Eu, Gd or Yb with 4f in the core, so VASP calculated these cells. The undoped ones are our DFT code's.", "check_against_measurements": "This method missed its check: for six elements, differences between mean shifts were 0.32 V off, where 0.25 was allowed and predicting no change gives 0.44. That supports a large change's direction, and not its size. The other quantities are unchecked. Measured with Gd alone, in other stacks: about −0.35 V from a cap of unknown dose, though +0.11 V without the gate's silicon overlayer (Caraveo-Frescas et al., Applied Physics Letters, 2012). No measured shift was compared for V.", "limits": "There is no silicon channel, gate metal or fixed charge, and the layer was put at the interface by hand. The potentials have no explicit long-range electrostatics. PET-MAD's energies favour large dipoles more than r²SCAN's do, so it probably exaggerates differences between layers. The slab's free faces can set its gap. The melt's height is fixed by an assumed volume for each oxide, which the added thickness mostly repeats.", "note": "This is one small glass. Its step scatters from glass to glass by 0.6 to 1.2 V, depending on the layer, so only the mean of many is a prediction. A state's shares are of its weight inside VASP's PAW spheres, and another division would give other shares.", "zero_of_the_shifts": "The blank only adds HfO₂ to HfO₂, which should shift nothing, yet its vacuum step lies 0.26 ± 0.05 V from that of the stack with no layer, for an unknown cause. So the zero of these shifts is unsure by about that much, and those from the blank were mostly more negative than the measured ones.", "threshold_shift_of_all_cells_V": {"mean": -0.349, "standard_error": 0.066, "cells": 128, "mean_from_the_stack_with_no_layer": -0.084}, "r2SCAN": {"vacuum_step_hafnia_less_silica_eV": -0.88, "slab_gap_eV": 2.311, "highest_filled_state_shares": {"O": 0.96, "Si": 0.0, "Hf": 0.02, "Gd": 0.02, "V": 0.01}, "lowest_empty_state_shares": {"O": 0.19, "Si": 0.0, "Hf": 0.03, "Gd": 0.01, "V": 0.78}, "threshold_shift_V": -0.127, "largest_force_left_eV_per_angstrom": 0.397, "dopants": {"Gd": {"effective_coordination_number": 5.6, "oxygen_bond_angstrom": 2.327, "share_of_its_oxygens_on_Si": 0.41, "share_of_its_oxygens_on_Hf": 0.44}, "V": {"effective_coordination_number": 3.7, "oxygen_bond_angstrom": 1.713, "share_of_its_oxygens_on_Si": 0.12, "share_of_its_oxygens_on_Hf": 0.5}}, "Si_O_Si_bridges": 44, "oxygens_on_one_Si": 8, "O_O_bonds": 0}, "structure_from_the_learned_potentials": {"cell_angstrom": [10.5, 10.5, 29.0], "elements": "O Si O Si O O O O O O Si O Si O O O O Si O Si O O O Si O O Si O O O O Si Si Si O O Si O Si O O O O O O O Si Si Si O Si O Si Si O Si O O O O Si O Si Si O O O O O O Si O O Hf O O Hf Hf Hf Hf O Hf O O Hf O Hf Hf Hf Hf O Hf O O O Hf O O Hf Hf O O O O O O O O O O O Hf Hf O O O O O Hf O Hf Hf O Hf Hf O O O Hf O O O O O O O Hf O O O O O O O O O O Gd O O O O Gd O Gd O O Gd Gd V O V O Gd O O", "tags": "0111001110100100101001000110011000001110001100011101000001111011111110112112122221121222211112211221122221221212112122212112111222211211111212111111111111111111111111", "positions_angstrom": [[3.092, 1.121, 7.657], [1.17, 7.384, 12.106], [5.175, 6.252, 9.938], [5.512, 6.386, 11.523], [2.183, 6.984, 5.866], [3.866, 6.94, 7.907], [1.844, 2.502, 9.285], [0.343, 6.921, 10.742], [2.48, 1.092, 12.268], [9.058, 6.115, 8.575], [1.701, 10.358, 11.473], [5.565, 9.463, 7.499], [1.804, 0.98, 8.623], [0.326, 4.598, 9.509], [3.583, 2.873, 5.843], [0.832, 9.074, 6.504], [9.309, 1.835, 10.374], [8.568, 6.41, 7.065], [1.932, 10.444, 9.851], [7.041, 9.083, 8.06], [3.903, 4.361, 8.14], [0.152, 7.583, 13.326], [1.005, 6.893, 8.178], [4.42, 4.039, 6.626], [9.868, 6.897, 6.175], [5.23, 7.833, 12.178], [6.759, 10.389, 10.648], [9.535, 0.22, 5.496], [8.294, 2.97, 8.126], [0.902, 2.497, 13.981], [5.385, 1.531, 15.689], [8.001, 0.454, 6.029], [0.483, 0.132, 6.231], [3.167, 1.306, 6.052], [6.786, 10.088, 5.291], [8.024, 4.979, 6.442], [1.687, 3.91, 10.043], [7.024, 5.855, 11.813], [7.482, 4.237, 12.086], [7.524, 7.674, 7.307], [7.779, 2.079, 5.85], [0.487, 0.898, 7.678], [6.873, 9.084, 9.663], [2.129, 6.169, 12.804], [7.997, 10.326, 7.558], [5.934, 3.531, 6.833], [3.774, 6.914, 6.262], [7.98, 2.45, 9.65], [2.001, 2.574, 12.846], [2.01, 8.778, 11.83], [7.532, 3.424, 6.774], [4.553, 5.273, 12.188], [3.947, 5.738, 9.013], [5.308, 9.598, 5.902], [4.627, 8.132, 5.55], [0.841, 7.464, 6.654], [4.285, 0.281, 5.484], [6.813, 1.276, 9.778], [5.498, 10.35, 11.706], [0.155, 0.106, 11.832], [9.278, 0.919, 11.741], [4.343, 5.45, 5.798], [0.043, 6.171, 9.289], [5.354, 9.247, 13.02], [7.475, 3.687, 10.554], [2.193, 8.414, 16.228], [1.573, 3.525, 11.609], [2.729, 5.219, 10.001], [8.115, 10.305, 11.524], [1.712, 0.873, 5.42], [3.394, 5.213, 13.263], [8.928, 4.59, 12.747], [3.685, 3.038, 21.702], [6.362, 8.18, 18.257], [2.52, 1.316, 20.022], [8.886, 8.284, 23.657], [1.485, 8.153, 18.254], [10.183, 3.033, 23.285], [2.271, 8.286, 22.184], [4.935, 3.034, 23.286], [6.406, 10.034, 21.894], [3.628, 9.86, 16.055], [2.462, 10.002, 18.22], [8.935, 6.533, 21.699], [9.039, 10.089, 19.632], [8.886, 1.286, 23.656], [10.182, 6.533, 23.284], [10.184, 10.033, 23.286], [7.52, 1.284, 22.181], [1.326, 4.748, 18.209], [10.47, 10.363, 17.285], [3.982, 3.012, 19.629], [6.669, 3.318, 13.122], [8.935, 10.032, 21.699], [3.637, 8.286, 23.66], [6.51, 4.78, 18.399], [5.026, 9.892, 17.676], [3.636, 4.79, 23.661], [2.27, 4.787, 22.185], [3.933, 6.463, 19.681], [5.062, 1.259, 19.577], [0.827, 4.784, 23.707], [3.636, 1.287, 23.659], [8.886, 4.785, 23.657], [1.158, 6.536, 21.896], [5.114, 4.694, 19.955], [8.936, 3.034, 21.698], [6.079, 8.283, 23.705], [8.357, 1.099, 15.702], [6.408, 3.033, 21.896], [2.629, 3.001, 18.093], [4.934, 10.033, 23.286], [1.376, 1.338, 18.208], [7.753, 8.345, 19.99], [6.078, 1.283, 23.707], [0.113, 2.985, 17.905], [1.157, 3.034, 21.897], [1.157, 10.036, 21.897], [7.521, 4.784, 22.181], [7.836, 1.25, 19.977], [2.27, 1.285, 22.185], [9.189, 6.58, 19.446], [10.289, 8.417, 19.424], [7.52, 8.284, 22.182], [3.942, 10.08, 19.608], [2.536, 4.745, 20.017], [9.094, 8.807, 15.463], [3.685, 10.035, 21.701], [4.934, 6.533, 23.285], [6.406, 6.533, 21.894], [3.686, 6.537, 21.701], [7.817, 4.803, 20.028], [7.855, 9.852, 17.807], [0.828, 8.284, 23.709], [7.806, 3.152, 18.002], [5.063, 8.372, 19.797], [9.172, 3.016, 19.468], [9.757, 5.489, 15.033], [10.353, 1.143, 19.604], [0.828, 1.283, 23.709], [5.124, 3.253, 17.861], [6.078, 4.783, 23.707], [2.529, 8.214, 20.053], [2.638, 1.089, 16.24], [5.516, 7.876, 16.242], [8.868, 1.709, 13.071], [7.787, 6.577, 18.048], [6.384, 1.405, 17.715], [6.702, 9.554, 13.818], [0.213, 6.56, 17.672], [4.135, 9.551, 14.075], [2.644, 6.482, 18.153], [1.134, 6.505, 15.408], [3.173, 3.582, 13.573], [6.772, 1.244, 14.001], [6.066, 5.022, 16.254], [1.86, 4.647, 16.217], [9.573, 3.345, 14.507], [3.65, 3.064, 16.057], [9.008, 10.134, 16.404], [3.852, 5.858, 14.695], [5.486, 6.367, 15.432], [10.272, 4.844, 19.599], [8.695, 6.682, 13.636], [6.59, 6.578, 14.242], [5.328, 6.46, 18.272]]}, "structure_after_r2SCAN": {"cell_angstrom": [10.5, 10.5, 29.0], "elements": "O Si O Si O O O O O O Si O Si O O O O Si O Si O O O Si O O Si O O O O Si Si Si O O Si O Si O O O O O O O Si Si Si O Si O Si Si O Si O O O O Si O Si Si O O O O O O Si O O Hf O O Hf Hf Hf Hf O Hf O O Hf O Hf Hf Hf Hf O Hf O O O Hf O O Hf Hf O O O O O O O O O O O Hf Hf O O O O O Hf O Hf Hf O Hf Hf O O O Hf O O O O O O O Hf O O O O O O O O O O Gd O O O O Gd O Gd O O Gd Gd V O V O Gd O O", "tags": "0111001110100100101001000110011000001110001100011101000001111011111110112112122221121222211112211221122221221212112122212112111222211211111212111111111111111111111111", "positions_angstrom": [[3.092, 1.121, 7.657], [1.141, 7.318, 12.043], [5.241, 6.161, 9.856], [5.56, 6.349, 11.437], [2.183, 6.984, 5.866], [3.866, 6.94, 7.907], [1.894, 2.475, 9.297], [0.337, 6.817, 10.704], [2.439, 1.055, 12.128], [9.058, 6.115, 8.575], [1.642, 10.289, 11.41], [5.565, 9.463, 7.499], [1.804, 0.98, 8.623], [0.351, 4.55, 9.354], [3.583, 2.873, 5.843], [0.832, 9.074, 6.504], [9.351, 1.794, 10.349], [8.568, 6.41, 7.065], [1.875, 10.381, 9.794], [7.041, 9.083, 8.06], [3.903, 4.361, 8.14], [0.094, 7.515, 13.229], [1.005, 6.893, 8.178], [4.42, 4.039, 6.626], [9.868, 6.897, 6.175], [5.203, 7.847, 11.893], [6.727, 10.461, 10.616], [9.535, 0.22, 5.496], [8.294, 2.97, 8.126], [0.991, 2.395, 13.944], [5.046, 1.21, 15.36], [8.001, 0.454, 6.029], [0.483, 0.132, 6.231], [3.167, 1.306, 6.052], [6.786, 10.088, 5.291], [8.024, 4.979, 6.442], [1.676, 3.899, 9.996], [7.071, 5.832, 11.702], [7.491, 4.211, 12.068], [7.524, 7.674, 7.307], [7.779, 2.079, 5.85], [0.487, 0.898, 7.678], [6.932, 9.138, 9.671], [2.126, 6.14, 12.797], [7.997, 10.326, 7.558], [5.934, 3.531, 6.833], [3.774, 6.914, 6.262], [8.035, 2.457, 9.64], [1.956, 2.53, 12.708], [1.963, 8.715, 11.76], [7.532, 3.424, 6.774], [4.547, 5.305, 12.122], [3.947, 5.738, 9.013], [5.308, 9.598, 5.902], [4.627, 8.132, 5.55], [0.841, 7.464, 6.654], [4.285, 0.281, 5.484], [6.816, 1.332, 9.738], [5.439, 10.396, 11.636], [0.096, 0.025, 11.805], [9.301, 0.982, 11.779], [4.343, 5.45, 5.798], [0.044, 6.127, 9.245], [5.288, 9.167, 12.85], [7.64, 3.727, 10.521], [2.126, 8.387, 15.992], [1.412, 3.511, 11.545], [2.724, 5.21, 10.002], [7.99, 10.503, 11.634], [1.712, 0.873, 5.42], [3.408, 5.163, 13.196], [8.823, 4.552, 12.915], [3.611, 2.883, 21.326], [6.288, 7.987, 17.971], [2.428, 1.217, 19.683], [8.812, 8.13, 23.28], [1.369, 8.039, 17.973], [10.108, 2.878, 22.908], [2.197, 8.131, 21.808], [4.86, 2.879, 22.91], [6.332, 9.879, 21.518], [3.539, 9.874, 15.76], [2.275, 9.898, 18.003], [8.861, 6.378, 21.322], [8.956, 9.95, 19.285], [8.811, 1.132, 23.28], [10.108, 6.378, 22.908], [10.11, 9.878, 22.909], [7.445, 1.129, 21.805], [1.144, 4.616, 17.903], [10.276, 10.226, 17.064], [3.861, 2.888, 19.257], [6.501, 3.221, 12.857], [8.86, 9.878, 21.323], [3.562, 8.132, 23.284], [6.424, 4.628, 18.055], [4.849, 9.691, 17.364], [3.562, 4.636, 23.284], [2.196, 4.632, 21.809], [3.806, 6.293, 19.265], [4.917, 1.126, 19.193], [0.753, 4.629, 23.33], [3.562, 1.132, 23.283], [8.812, 4.63, 23.281], [1.083, 6.381, 21.519], [4.997, 4.576, 19.567], [8.862, 2.879, 21.322], [6.005, 8.128, 23.328], [8.094, 0.931, 15.569], [6.334, 2.878, 21.52], [2.442, 2.907, 17.782], [4.86, 9.878, 22.909], [1.242, 1.214, 17.924], [7.675, 8.2, 19.665], [6.004, 1.129, 23.331], [-0.087, 2.826, 17.489], [1.083, 2.879, 21.521], [1.083, 9.881, 21.52], [7.446, 4.629, 21.805], [7.725, 1.092, 19.612], [2.195, 1.13, 21.809], [9.121, 6.441, 19.143], [10.197, 8.314, 19.152], [7.445, 8.13, 21.805], [3.838, 9.92, 19.259], [2.424, 4.623, 19.654], [8.981, 8.652, 15.162], [3.611, 9.88, 21.325], [4.859, 6.378, 22.908], [6.332, 6.378, 21.518], [3.612, 6.382, 21.324], [7.711, 4.615, 19.687], [7.705, 9.636, 17.523], [0.754, 8.129, 23.332], [7.66, 3.001, 17.67], [4.933, 8.152, 19.436], [9.023, 2.848, 19.128], [9.635, 5.641, 15.056], [10.237, 1.042, 19.306], [0.754, 1.128, 23.332], [4.968, 3.148, 17.453], [6.004, 4.628, 23.33], [2.441, 8.018, 19.687], [2.393, 0.964, 16.024], [5.911, 7.804, 15.941], [8.953, 1.782, 13.118], [7.657, 6.407, 17.825], [6.231, 1.24, 17.349], [6.643, 9.377, 13.659], [0.056, 6.449, 17.526], [4.015, 9.392, 13.84], [2.479, 6.31, 17.73], [1.128, 6.505, 15.158], [3.18, 3.52, 13.335], [6.749, 1.166, 13.71], [6.37, 4.884, 15.94], [1.446, 4.429, 15.854], [9.773, 3.444, 14.755], [3.399, 2.921, 15.711], [8.833, 9.964, 16.146], [3.8, 5.616, 14.726], [5.519, 6.222, 15.345], [10.148, 4.638, 19.28], [8.525, 6.767, 13.648], [6.285, 6.405, 13.914], [5.133, 6.274, 17.73]]}, "run_times": ["melt and quench of 2 cells with the learned potential PET-MAD, 64 runs (166 atoms): 2,123 to 7,068 s each on 4 vCPUs (AMD EPYC, Intel Xeon).", "r²SCAN relaxation in VASP, 128 runs (166 atoms): 1,186 to 7,533 s each on 16 vCPUs (AMD EPYC, Intel Xeon).", "HSE06 single point in VASP, 4 runs (166 atoms): 1,596 to 2,105 s each on 16 vCPUs (AMD EPYC)."]}